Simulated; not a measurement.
{"property": "adsorption energy", "adsorbate": "HfBr4", "adsorbate_name": "hafnium tetrabromide", "adsorbate_formula": "Br4Hf", "surface": "bare β-Mo₂N(001)", "series": ["Adsorption of compounds of Hf on bare β-Mo₂N(001), changing the ligands"], "definition": "The energy of the slab with one adsorbate, less those of the relaxed clean slab and the free adsorbate, so that a negative one means binding. It has no zero-point, thermal or spin–orbit term.", "method": "Plane-wave PAW DFT, with a dipole correction and Gaussian smearing of 0.2 eV, extrapolated to none. r²SCAN+rVV10 relaxed the slabs at a cutoff of 570 eV with a shifted 2×2 mesh, and their energies are single points with a Γ-centred 3×3 mesh. rev-vdW-DF2 and vdW-DF2 each relaxed the lowest structure and its references again, with no search of its own (so a looser form may be lower in it) and with the slab scaled to its own lattice, at 510 eV (570 for vdW-DF2). The free adsorbate is in a box, at Γ with 0.01 eV of smearing. The DFT code's cutoffs are the middle of a smooth edge, and its single points have its search for lower electronic states. The slab's runs have no spin, though r²SCAN+rVV10 would lower the clean one's free energy at this smearing by 0.04 eV by making it magnetic, which is probably an artefact.", "slab": "The slab was cut from the bulk crystal, with 4 atomic layers. The lowest 2 are held at the bulk's places. The best arrangements from annealing with the learned potential PET-MAD-S were at most 0.01 eV lower in DFT. Its cell has 64 Mo and 32 N, and one adsorbate on one side, which is 0.69 per nm².", "search": "The learned potential PET-MAD with D3 and another learned potential proposed poses from 208 starts and 48 further moves. DFT took a few steps in 9 trials, and went on to relax 3. The search was for the whole molecule, and didn't look for its reactions, whose products may lie much lower. Starts were put in contact, so a barrier may lie between the gas and a structure here.", "known_errors": "Against 5 measured energies of small molecules on RuO₂, IrO₂ and TiN, r²SCAN+rVV10 failed our check. It missed them by 0.47 eV on average (41% of their mean), mostly binding too strongly. The other methods' errors in the energies were 31% in rev-vdW-DF2, 17% in vdW-DF2 and 36% in RPBE. None of those adsorbates had Br or Hf. Against the RPA on its own structures, on Cu, Ru, Mo and TiN, r²SCAN+rVV10 bound molecules more strongly by 0.42 eV on average (44%, in 38 cases), and atoms and radicals by 0.45 eV (12%, in 17). rev-vdW-DF2 did so by 21% and 13%. In 70 random cases, two searches that were at least as thorough as this one differed by over 0.05 eV in five (by up to 1.2 eV, or about 50%), and in a sixth only one of them found a minimum with the molecule whole. So a lower structure is missed in a few per cent or more. In 25 cases, 1.3 to 2 times the area moved the energy by 0.02 eV on average (1%), and 0.19 at most. On ten metallic faces two more held layers moved CO's and O's energies by 0.06 eV on average (2%), and by 0.13 at most.", "notes": ["The energies here count from a higher, metastable form."], "adsorption_energy_eV": {"r²SCAN+rVV10": -4.35, "rev-vdW-DF2": -3.85, "vdW-DF2": -2.65}, "agreement": "The 3 functionals agree on the sign. They span 1.70 eV, or 39% of r²SCAN+rVV10's value.", "log10_of_the_desorption_rate_per_s": {"about": "Only an estimate, which takes the binding energy for the barrier. Its prefactor of 1e16 per second is assumed, and could be off by two or three powers of ten. Each 0.1 eV of error in the energy is about another, and r²SCAN+rVV10 mostly binds too strongly, so the true rate is probably higher, and may lie outside the range. A reaction may come first.", "150 °C": {"r²SCAN+rVV10": -36, "range_over_the_functionals": [-36, -16]}, "300 °C": {"r²SCAN+rVV10": -22, "range_over_the_functionals": [-22, -7]}}, "in_r²SCAN+rVV10": {"geometry": {"about": "A bond here is a distance within 0.4 Å of the sum of two covalent radii, or 0.3 Å with H.", "binding": "Its Hf is bonded to 4 Mo of the surface; 4 of its Br are each bonded to 1 Mo of the surface.", "bonds_to_the_surface": {"adsorbate Hf (which had bonds to 4 Br) to surface Mo (which had 3 N among its neighbours)": {"ang": [2.91, 2.91], "bond_index_ICOBI": [0.46, 0.46]}, "adsorbate Hf (which had bonds to 4 Br) to surface Mo (which had 2 N among its neighbours)": {"ang": [3.0, 3.0], "bond_index_ICOBI": [0.39, 0.39]}, "adsorbate Br (which had bonds to 1 Hf) to surface Mo (which had 3 N among its neighbours)": {"ang": [2.68, 2.68], "bond_index_ICOBI": [0.37, 0.37]}, "adsorbate Br (which had bonds to 1 Hf) to surface Mo (which had 2 N among its neighbours)": {"ang": [2.68, 2.68], "bond_index_ICOBI": [0.34, 0.34]}}, "height_of_its_lowest_Hf_over_the_outermost_Mo_and_N_ang": 1.96, "its_most_changed_bonds_free_and_adsorbed_ang": {"Br–Hf": [[2.446, 2.66], [2.446, 2.66], [2.446, 2.64], [2.446, 2.64]]}, "largest_move_in_the_slab_but_for_H_ang": {"N": 0.16}, "shortest_distance_to_its_periodic_images_ang": 8.36}, "parts_of_the_energy_eV": {"straining_the_slab": 0.58, "straining_the_adsorbate": 2.95, "joining_the_two_in_those_shapes": -7.88}, "rVV10's_term_within_the_whole_eV": -0.93, "bader_charges_e": {"net_on_the_adsorbate's_atoms": -0.69, "at_its_closest_bonds_before_and_after": {"adsorbate Hf (which had bonds to 4 Br)": [2.22, 1.75], "surface Mo (which had 3 N among its neighbours)": [0.94, 0.87], "adsorbate Br (which had bonds to 1 Hf)": [-0.56, -0.61], "surface Mo (which had 2 N among its neighbours)": [0.62, 0.66]}}, "dipole_of_the_free_adsorbate_debye": 0.0, "work_function_clean_and_covered_eV": [3.79, 4.05], "d_band_centre_of_the_clean_site_from_the_fermi_level_eV": {"Mo": -0.35}, "vibrations": {"about": "Harmonic and unscaled. The slab is fixed but for atoms bonded to the adsorbate (unless 6.5 or more times as heavy as their partner), so some modes are partly the slab's. The zero-point change is with all of it fixed. The adsorbed list has only modes with over 12% of their kinetic energy on the adsorbate, so it may lack the Hf–Mo stretching against the surface, in which mostly the slab's lighter atom moves. Modes against the surface are rough, and those under 100 cm⁻¹ aren't listed.", "free_per_cm": [277, 275, 275, 234], "adsorbed_per_cm": [218, 214, 192, 189, 186, 168, 150, 117, 115, 105], "change_of_zero_point_energy_on_adsorption_eV": 0.02}, "other_relaxed_structures": [{"binding": "Its Hf is bonded to 1 Mo of the surface; 4 of its Br are each bonded to 1 Mo of the surface.", "closest_bonds": ["adsorbate Hf (which had bonds to 4 Br) to surface Mo (which had 2 N among its neighbours), 2.58 Å", "adsorbate Br (which had bonds to 1 Hf) to surface Mo (which had 3 N among its neighbours), 2.72 Å"], "energy_from_the_same_zero_eV": -3.88}], "structure": {"about": "In Å, from the slab's nearest atom, with z along the outward normal.", "cell_ang": [[12.014, 0.0, 0.0], [0.0, 12.014, 0.0], [0.0, 0.0, 27.0]], "adsorbate": ["Hf 1.48 -1.47 2.03", "Br 3.31 -3.31 2.63", "Br -0.35 -3.30 2.57", "Br -0.36 0.36 2.63", "Br 3.30 0.35 2.57"], "nearest_atoms_of_the_slab": ["Mo 0.00 0.00 0.00", "Mo 2.96 -2.95 0.00", "Mo -0.03 -2.99 -0.07", "Mo 2.99 0.04 -0.07", "N 1.47 1.61 0.11", "N 4.57 -1.48 0.12", "N -1.61 -1.47 0.11", "N 1.48 -4.56 0.11", "Mo -0.06 -6.05 -0.07", "Mo -3.09 -3.01 -0.07", "Mo 3.01 3.10 -0.07", "Mo 6.05 0.06 -0.07", "Mo 1.48 -1.48 -1.80", "Mo -3.05 0.03 -0.17", "Mo 2.98 -6.00 -0.17", "Mo -0.02 3.05 -0.17", "Mo 6.00 -2.98 -0.17"]}}, "as_the_other_functionals_relaxed_it": {"rev-vdW-DF2": {"lattice_longer_by_percent": 0.3, "bond_from_its_Hf_to_Mo_ang": 2.93}, "vdW-DF2": {"lattice_longer_by_percent": 2.9, "bond_from_its_Hf_to_Mo_ang": 3.01}}, "orbital_levels_from_the_vacuum_eV": {"about": "An empty level within 1.2 eV of the vacuum is left out.", "r²SCAN+rVV10": {"free_adsorbate": {"highest_filled": -7.93, "lowest_empty": -2.91}}}, "runs_below": "They are those on the slab with its adsorbate, and any that ran out of memory. The references' had like inputs, and are left out with their warnings. The first steps were stopped after six on purpose, which the DFT code can call a failure.", "run_times": ["relaxations with a learned potential, and not DFT (101 atoms): 23 s on one shared H100.", "search for poses with the learned potential PET-MAD-S 1.6.0 and D3 (101 atoms): 932 s on 16 vCPUs (AMD EPYC).", "r²SCAN+rVV10 first steps from several poses in the DFT code, 3 runs (101 atoms): 623 to 1,081 s each on 8 vCPUs (AMD EPYC, Intel Xeon).", "r²SCAN+rVV10 relaxation (101 atoms): 511 s on 8 vCPUs (Intel Xeon).", "r²SCAN+rVV10 forces at displaced structures, for vibrations, in the DFT code (101 atoms): 11,482 s on 8 vCPUs (Intel Xeon).", "r²SCAN+rVV10 single point, 2 runs (101 atoms): 502 to 1,680 s each on 16 vCPUs (AMD EPYC, Intel Xeon).", "rev-vdW-DF2 relaxation (101 atoms): 508 s on 8 vCPUs (Intel Xeon).", "rev-vdW-DF2 single point (101 atoms): 97 s on 16 vCPUs (AMD EPYC).", "vdW-DF2 relaxation (101 atoms): 339 s on 8 vCPUs (AMD EPYC).", "vdW-DF2 single point (101 atoms): 80 s on 16 vCPUs (AMD EPYC)."]}